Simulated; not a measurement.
{"formula": "AcIrH4", "space_group": "C2/c", "property": "relaxed structure and formation energy", "method": {"name": "r²SCAN", "program": "dft", "known_error": "On compounds other than oxides and halides in our tests, it missed measured formation enthalpies by 0.06 eV per atom and volumes by 1.6% on average."}, "notes": ["A learned potential took the relaxation's first steps, and DFT finished it. No distortion of lower symmetry was looked for, except any that an order of spins or orbitals brings, so the crystal may be unstable against one.", "The values with spin–orbit coupling rest on a further run, with no atom moved. All the others leave it out.", "The hull is built from a list of measured and predicted phases of these elements, in the same method. Most of those were relaxed by a learned potential and then loosely by DFT, which in a few left the potential's cell as it was.", "In our tests the cohesive energies of 22 transition metals missed by 0.4 eV per atom on average, and a compound carries its elements' errors in proportion.", "The formation energy leaves out zero-point energy, which matters with so much hydrogen.", "A label such as H1 counts that element's sites, in the structure's order.", "Through its 12 H, Ac shares faces with 2 Ac, edges with 6 Ac and 6 Ir, and corners with 4 Ac. Through its 4 H, Ir shares edges with 6 Ac.", "The formation energy is relative to fcc Ac, fcc Ir and H₂ molecules.", "Our list of phases has no other structure of this formula, so none was compared.", "Actinium has no stable isotope, so this crystal is radioactive.", "The gap in r²SCAN is typically 20 to 30% too narrow, by our tests.", "With spin–orbit coupling a gap in r²SCAN is usually too narrow, so it needn't be nearer the real one than the gap without."], "structure": {"cell": {"a": 8.141, "b": 4.813, "c": 7.707, "beta": 105.17}, "sites": [["Ac", "4e", 0, 0.2187, 0.25], ["Ir", "4c", 0.25, 0.25, 0], ["H", "8f", 0.0416, 0.2889, 0.912], ["H", "8f", 0.2058, 0.0546, 0.5803]], "relaxed_in": "r²SCAN", "before_relaxation": {"source": "a calculated one from the Open Quantum Materials Database", "space_group": "C2/c", "cell": {"a": 8.061, "b": 4.787, "c": 7.625, "beta": 104.84}, "sites": [["Ac", "4e", 0, 0.2208, 0.25], ["Ir", "4c", 0.25, 0.25, 0], ["H", "8f", 0.0374, 0.2872, 0.9097], ["H", "8f", 0.2037, 0.0616, 0.5793]]}}, "values": {"formation_energy_eV_per_atom": -0.663, "energy_above_hull_meV_per_atom": 0, "cohesive_energy_eV_per_atom": 4.0, "band_gap_eV": 1.78, "gap_is_direct": false, "least_direct_gap_eV": 1.82, "density_g_per_cm3": 9.65, "volume_Å3_per_atom": 12.14, "magnetic_order": "none", "formation_energy_with_spin_orbit_eV_per_atom": -0.655, "band_gap_with_spin_orbit_eV": 1.54, "least_direct_gap_with_spin_orbit_eV": 1.54, "dimensions_of_bonding": 3, "is_polar": false, "nearest_neighbours_Å": {"Ir–H": 1.66, "Ac–H": 2.65}, "neighbours": {"Ac": "12 H at 2.65 to 2.77 Å and 6 Ir (2 at 3.15, 2 at 3.30 and 2 at 3.51 Å)", "Ir": "4 H (2 at 1.66 and 2 at 1.67 Å) and 6 Ac (2 at 3.15, 2 at 3.30 and 2 at 3.51 Å) [IrH₄ square]", "H1": "1 Ir at 1.66 Å and 3 Ac (1 at 2.66, 1 at 2.72 and 1 at 2.73 Å)", "H2": "1 Ir at 1.67 Å and 3 Ac (1 at 2.65, 1 at 2.72 and 1 at 2.77 Å)"}, "lowest_mixture_of_other_formulas": [{"formula": "AcIrH6", "space_group": "R-3m", "share_of_atoms": 0.786, "formation_energy_eV_per_atom": -0.647, "structure_is_from": "Alexandria"}, {"formula": "Ac4H9", "space_group": "I4/mmm", "share_of_atoms": 0.111, "formation_energy_eV_per_atom": -0.688, "structure_is_by_analogy": true}, {"formula": "AcIr2", "space_group": "Fd-3m", "share_of_atoms": 0.103, "formation_energy_eV_per_atom": -0.616, "structure_is_by_analogy": true}], "energy_above_that_mixture_meV_per_atom": -15}, "notes_on_the_results": {"notes": ["The relaxed crystal is itself among the listed phases, one from OQMD.", "No moments survive from a start with parallel spins.", "The band gap is indirect, from the zone-boundary point k = (0.5, 0.5, −0.5) to a point near k = (0, 0.33, 0). The least direct gap lies at a point near k = (0, 0.32, 0). Here k is in the reciprocal axes of the conventional cell."]}, "run_times": {"relaxation_and_ground_state": ["The learned potential PET-MAD, first guess at the structure, which DFT may not use (12 atoms): 13 s on 4 vCPUs (AMD EPYC).", "r²SCAN single point, 3 runs (12 atoms): from 9 s (42 k-points) to 41 s (64 k-points, spin-polarised) on 4 vCPUs (Intel Xeon), summing to 80 s.", "r²SCAN relaxation (12 atoms, 64 k-points, 12 steps): 2.2 min on 4 vCPUs (Intel Xeon).", "r²SCAN single point with band energies (12 atoms, 64 k-points, bands at 150 k-points): 6 s on 16 vCPUs (AMD EPYC).", "r²SCAN single point with band energies, 4 runs (12 atoms, 64 k-points): from 15 s (bands at 30 k-points) to 22 s (bands at 46 k-points) on 4 vCPUs (Intel Xeon), summing to 73 s.", "r²SCAN+SOC single point with band energies, 2 runs (12 atoms, 42 k-points): 10 s (bands at 13 k-points) and 2.6 min (with a search for the band edges over many further k-points) on 16 vCPUs.", "Together these used 66 vCPU-minutes."]}}